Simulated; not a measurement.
{"formula": "TaV5C4", "space_group": "C2/m", "property": "optical response and colour of a metal", "method": {"name": "r²SCAN", "program": "dft", "known_error": "In our tests on 21 metals, its reflectance near 633 nm missed the measured one by 4 percentage points in the median, but by 19 to 28 in copper, TiN and AuAl₂, and in an earlier test by 38 in VN."}, "notes": ["The spectrum is that of independent particles, without local fields or spin–orbit coupling. The free electrons' damping isn't calculated, but taken as 0.1 eV. The transitions between bands are smeared by 0.1 eV, and their lifetimes, which would smooth peaks and dips, are left out.", "A reflectance is a flat surface's at normal incidence, and the colour is that of its mirror reflection in daylight. They and ε are means over polarisations. The film is free-standing and has that mean ε, and the sunlight is AM1.5G. The sphere is far smaller than the wavelength, and a value for a range is a mean over photon energy.", "The lowest plasmon is taken as the first energy at which ε₁ rises through zero with an ε₂ under 2, or under 5 if that zero is sharp. The strongest peak of energy loss can lie far higher. Over 8 eV ε₁ often grazes zero, so the plasmon can be many eV wide, and another zero could have counted. Its energy hasn't been tested against measurement."], "structure": {"cell": {"a": 12.825, "b": 2.959, "c": 5.93, "beta": 106.04}, "sites": [["Ta", "2a", 0, 0, 0], ["V", "2c", 0, 0, 0.5], ["V", "4i", 0.3271, 0, 0.6704], ["V", "4i", 0.3351, 0, 0.1465], ["C", "4i", 0.1743, 0, 0.0959], ["C", "4i", 0.4926, 0, 0.7297]], "relaxed_in": "r²SCAN", "starting_structure": "a calculated one from the Alexandria database"}, "values": {"unscreened_plasma_energy_of_free_electrons_eV": 2.74, "least_unscreened_plasma_energy_over_polarisations_eV": 2.22, "polarisation_of_plasmon_and_onset": "in the direction in which the crystal conducts best", "lowest_plasmon_eV": 23.53, "interband_onset_eV": null, "reflectance_percent": {"450 nm": 50, "550 nm": 54, "633 nm": 53, "650 nm": 54}, "permittivity_at_633_nm": {"ε1": 2.7, "ε2": 21}, "interband_ε2": {"0.5 eV": 78, "0.75 eV": 46, "1 eV": 35, "1.25 eV": 34, "1.5 eV": 28, "2 eV": 21, "3 eV": 16, "5 eV": 12}, "colour_CIELAB": {"L*": 78, "a*": -2, "b*": 3, "C*": 4}, "sunlight_absorbed_by_an_opaque_piece_percent": 43, "daylight_through_a_10_nm_film_percent": 20, "width_of_hyperbolic_range_eV": 0.0, "absorption_of_a_small_sphere_in_water_um2_per_um3": {"400 to 700 nm": 13, "700 to 1350 nm": 4.6}, "mean_interband_ε2_from_800_to_2500_nm": 42}, "ground_state": {"method": "r²SCAN", "program": "dft", "energy_above_hull_meV_per_atom": 111, "magnetic_order": "none"}, "notes_on_the_results": {"notes": ["The free electrons' plasma energy is 2.74 eV (3.0 along c, 2.9 along b and 2.2 perpendicular to the bc plane). The plasmon is given for light polarised in the direction in which the crystal conducts best. That polarisation's ε₁ first rises through zero at 0.95 eV, but with an ε₂ of 34 that is too damped to count as a plasmon. The lowest zero that is sharp, or has little loss, is the plasmon at 23.53 eV.", "Up to 8 eV, the mean ε₂ of the transitions between bands has a local peak of 14 at 4.2 eV. For light polarised in the direction in which the crystal conducts best, the ε₂ of the transitions between bands is already over 1 at 0.3 eV, the lowest energy that is looked at, so no onset is given. A clear window, in which it stays under 1 just above the plasmon, is looked for only where the plasmon lies under 5 eV.", "At 633 nm, depending on the polarisation, the reflectance runs from 50 to 55%, a contrast of 5 points.", "The absorption of a small sphere of it in water has no strong, clear peak between 0.5 and 5 eV, but rises to 39 μm² per μm³ by 5 eV. The sphere's plasmon needs ε₁ near −3.5 and a small ε₂.", "From 4.36 eV to 5.35 eV, ε₁ is negative for one polarisation and positive for another, and that is the widest of several such stretches. But to count as hyperbolic it has to be larger in size than ε₂ in both, and no such range is 0.05 eV wide. Within that stretch it comes nearest at 4.56 eV, where ε is −1.3 + 13i nearly perpendicular to the ab plane and 2.3 + 13i at 4° from a."]}, "run_times": {"this_property": ["r²SCAN single point with independent-particle optics (10 atoms, 600 k-points, 67 empty bands): 11 min on 16 vCPUs (AMD EPYC)."]}}